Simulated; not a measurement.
{"formula": "La2Ir9B6", "space_group": "P6/mmm", "property": "optical response and colour of a metal", "method": {"name": "r²SCAN", "program": "dft", "known_error": "In our tests on 21 metals, its reflectance near 633 nm missed the measured one by 4 percentage points in the median, but by 19 to 28 in copper, TiN and AuAl₂, and in an earlier test by 38 in VN."}, "notes": ["The spectrum is that of independent particles, without local fields or spin–orbit coupling. The free electrons' damping isn't calculated, but taken as 0.1 eV. The transitions between bands are smeared by 0.1 eV, and their lifetimes, which would smooth peaks and dips, are left out.", "A reflectance is a flat surface's at normal incidence, and the colour is that of its mirror reflection in daylight. They and ε are means over polarisations. The film is free-standing and has that mean ε, and the sunlight is AM1.5G. The sphere is far smaller than the wavelength, and a value for a range is a mean over photon energy.", "r²SCAN misplaces the f levels of La, so the transitions from or to them are unreliable.", "The lowest plasmon is taken as the first energy at which ε₁ rises through zero with an ε₂ under 2, or under 5 if that zero is sharp. The strongest peak of energy loss can lie far higher. Over 8 eV ε₁ often grazes zero, so the plasmon can be many eV wide, and another zero could have counted. Its energy hasn't been tested against measurement."], "values": {"unscreened_plasma_energy_of_free_electrons_eV": 3.93, "least_unscreened_plasma_energy_over_polarisations_eV": 3.36, "polarisation_of_plasmon_and_onset": "across c", "lowest_plasmon_eV": 8.11, "interband_onset_eV": null, "reflectance_percent": {"450 nm": 43, "550 nm": 43, "633 nm": 44, "650 nm": 45}, "permittivity_at_633_nm": {"ε1": 6.0, "ε2": 13}, "interband_ε2": {"0.5 eV": 18, "0.75 eV": 14, "1 eV": 16, "1.25 eV": 23, "1.5 eV": 17, "2 eV": 12, "3 eV": 13, "5 eV": 12}, "colour_CIELAB": {"L*": 72, "a*": 1, "b*": 0, "C*": 1}, "sunlight_absorbed_by_an_opaque_piece_percent": 53, "daylight_through_a_10_nm_film_percent": 34, "width_of_hyperbolic_range_eV": 0.0, "absorption_of_a_small_sphere_in_water_um2_per_um3": {"400 to 700 nm": 13, "700 to 1350 nm": 5.8}, "mean_interband_ε2_from_800_to_2500_nm": 18}, "structure": {"cell": {"a": 5.692, "c": 8.584}, "sites": [["La", "2e", 0, 0, 0.2054], ["Ir", "3f", 0.5, 0, 0], ["Ir", "6i", 0.5, 0, 0.3372], ["B", "2d", "1/3", "2/3", 0.5], ["B", "4h", "1/3", "2/3", 0.1672]], "relaxed_in": "r²SCAN", "starting_structure": "a calculated one from the Alexandria database"}, "ground_state": {"method": "r²SCAN", "program": "dft", "energy_above_hull_meV_per_atom": 0, "magnetic_order": "none"}, "notes_on_the_results": {"notes": ["The free electrons' plasma energy is 3.93 eV (4.2 across c and 3.4 along c). The plasmon is given for light polarised across c, where the crystal conducts best. That polarisation's ε₁ first rises through zero at 0.82 eV, but with an ε₂ of 19 that is too damped to count as a plasmon. The lowest zero that is sharp, or has little loss, is the plasmon at 8.11 eV.", "Up to 8 eV, the mean ε₂ of the transitions between bands has local peaks of 23 at 1.3 eV and 16 at 2.7 eV. For light polarised across c, the ε₂ of the transitions between bands is already over 1 at 0.3 eV, the lowest energy that is looked at, so no onset is given. A clear window, in which it stays under 1 just above the plasmon, is looked for only where the plasmon lies under 5 eV.", "At 633 nm, by axis, ε is 1.8 + 16i across c and 14 + 6.8i along c. Depending on the polarisation, it reflects 48% across c and 37% along c, a contrast of 11 points.", "The absorption of a small sphere of it in water has no strong, clear peak between 0.5 and 5 eV, but rises to 36 μm² per μm³ by 5 eV. The sphere's plasmon needs ε₁ near −3.5 and a small ε₂.", "From 6.05 eV to 6.71 eV, ε₁ is negative for one polarisation and positive for another, and that is the widest of several such stretches. But to count as hyperbolic it has to be larger in size than ε₂ in both, and no such range is 0.05 eV wide. Within that stretch it comes nearest at 6.16 eV, where ε is 0.44 + 8.9i across c and −0.76 + 11i along c."]}, "run_times": {"this_property": ["r²SCAN single point with independent-particle optics (17 atoms, 320 k-points, 242 bands, k·p interpolation between the k-points): 2.8 min on 4 vCPUs (AMD EPYC)."]}}